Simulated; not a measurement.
{"formula": "La6CuTe2", "space_group": "P-62m", "property": "magnetic moments under pressure", "method": {"name": "r²SCAN+rVV10, from cells of slightly less and more volume with the shape and atoms relaxed, at 0 K", "program": "dft", "known_error": "In our tests of r²SCAN on three strongly magnetic metals, the net moment's fall with pressure was within 12% of the measured one in two of them, but three times too small in YFe₂, and in 29 crystals whose d ln m/d ln V was 1 or more, another meta-GGA found no magnetic order in half, and typically differed by a factor of two in the rest."}, "notes": ["The values leave out spin–orbit coupling."], "caution": "Some of these results are doubtful; see the notes after them.", "values": {"log_moment_slope_with_log_volume": null, "hydrostatic_bulk_modulus_GPa": null}, "structure": {"cell": {"a": 8.804, "c": 4.14}, "sites": [["La", "3f", 0.4254, 0, 0], ["La", "3g", 0.7567, 0, 0.5], ["Cu", "1a", 0, 0, 0], ["Te", "2d", "1/3", "2/3", 0.5]], "relaxed_in": "r²SCAN+rVV10", "starting_structure": "a calculated one from the Alexandria database"}, "ground_state": {"method": "r²SCAN+rVV10", "program": "dft", "energy_above_hull_meV_per_atom": 18, "magnetic_order": "ferrimagnetic", "kind_of_order_is_decided_in_this_method": false}, "notes_on_the_results": {"notes": ["Under pressure the energy jumps in a strained cell, as it does where the electrons end in another state, so the numbers that follow may be far off, and don't count as results. With 2% less and more volume (steps of 0.02 in ln V), and the shape and atoms relaxed, in the same magnetic order, the pressure changes by +1.17 and −0.79 GPa, which is a bulk modulus of 48.9 GPa. Each 1% of volume changes a by 0.32% and c by 0.37%. The integral of the spin density's size, which is 0.29 μB per atom, changes by +14.35% when squeezed and by +23.32% when stretched. Those make no single slope, as where the spin state changes. The squeezed side alone gives a d ln m/d ln V of −7.17 and the stretched side 11.66, and neither counts as a result.", "Its elastic constants didn't settle whether the structure is mechanically stable, and these results are for it with its symmetry kept.", "The remaining notes are on the crystal's structure and ground state.", "Learned potentials relaxed some other structures of this formula and put them higher, and DFT didn't calculate them, so one may still be lower.", "The magnetic order is undecided, since the lowest states are too close to rank with confidence. DFT often gives a metal weak moments that the real one lacks, so this one's may not be real.", "In its magnetic order, a distortion shifts atoms by up to 0.03 Å, which is averaged out in the structure that is given."]}, "run_times": {"this_property": ["r²SCAN+rVV10 relaxation in a fixed cell, 8 runs (9 atoms, 360 k-points, spin-polarised): from 2.3 min (3 steps) to 16 min (5 steps) on 16 vCPUs (AMD EPYC), summing to 58 min."]}}